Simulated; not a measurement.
{"formula": "Pb2PtNpO6", "space_group": "C2/m", "property": "band gap", "method": {"name": "HSE06, without phonons or spin–orbit coupling", "program": "dft", "known_error": "We have no test on such magnets, and in our tests on four magnetic dioxides of actinides HSE06 missed the measured gap by 0.3 eV on average."}, "notes": ["Whether the gap is direct is judged in the zone of the magnetic cell, which is twice as large as the crystal's primitive cell and folds its bands.", "Spin–orbit coupling, which is left out, splits a partly filled f shell, and may change this gap markedly.", "The remaining notes are on the crystal's structure and ground state.", "A partly filled 5f shell has several states in r²SCAN, and a calculation can end in one that is up to 0.1 eV per atom above the lowest, with another gap and another ranking of the magnetic orders.", "The ground state's moments on neptunium are the spins alone, without the orbital moments that spin–orbit coupling brings. The real moments on neptunium, and their order, may be quite different, or they may vanish.", "r²SCAN puts the filled 5f levels of neptunium too high and the empty ones too low, so the real gap may be much wider than r²SCAN's, as it was by 1.5 to 2 eV in our tests of three dioxides.", "r²SCAN can choose the wrong magnetic order, or give one to a crystal that really has none."], "caution": "The crystal's structure or ground state is in some doubt; see the notes after the results.", "structure": {"cell": {"a": 10.986, "b": 5.717, "c": 4.993, "beta": 107.07}, "sites": [["Pb", "4i", 0.2242, 0, 0.7119], ["Pt", "2a", 0, 0, 0], ["Np", "2d", 0, 0.5, 0.5], ["O", "4i", 0.3366, 0, 0.2274], ["O", "8j", 0.0851, 0.2384, 0.2929]], "relaxed_in": "r²SCAN", "starting_structure": "a calculated one from the Alexandria database"}, "values": {"band_gap_eV": 2.06, "gap_type": "indirect", "least_direct_gap_eV": 2.17, "band_gap_with_spin_orbit_eV": null}, "ground_state": {"method": "r²SCAN", "program": "dft", "energy_above_hull_meV_per_atom": 43, "band_gap_eV": 0.91, "band_gap_with_spin_orbit_eV": 0.9, "magnetic_order": "antiferromagnetic", "kind_of_order_is_decided_in_this_method": false}, "notes_on_the_results": {"notes": ["HSE06 with spin–orbit coupling isn't set up here for magnets. The change that the coupling makes in r²SCAN would leave a gap of 2.06 eV, but what it does to this partly filled shell there needn't hold in HSE06.", "The remaining notes are on the crystal's structure and ground state.", "The magnetic order is undecided, since the lowest states are too close to rank with confidence.", "The gap depends on the order: in r²SCAN and on the same k-points, another state, with a net moment of 1.0 μB per formula unit, has a gap that is 0.06 eV narrower."]}, "run_times": {"this_property": ["HSE06 single point with band energies, 2 runs (20 atoms, 24 k-points, bands at 7 k-points, spin-polarised): 7.4 to 12 min each on 16 vCPUs (Intel Xeon).", "PBEsol+U single point, 2 runs (20 atoms, 12 k-points, spin-polarised): 19 to 20 s each on 4 vCPUs (Intel Xeon).", "PBEsol+U search for the lowest filling of the orbitals (20 atoms, 12 k-points, spin-polarised, light settings): 55 s on 4 vCPUs (Intel Xeon).", "Together these used 5.3 vCPU-hours."]}}